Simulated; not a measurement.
{"formula": "CsNiI3", "space_group": "P6_3/mmc", "property": "surface energy and band edges", "of": {"face": "(1 0 -1 1)", "termination": "half a plane of Ni, with 2 I at 0.43 Å beneath it as cut"}, "method": {"name": "r²SCAN+U+rVV10 (U = 2.4 eV on Ni) on a slab", "program": "dft"}, "notes": ["The cut leaves half of one plane on each side, and a face that ends in a whole plane can have very different values.", "The cut breaks 13.0 Cs–I (3.99 to 4.12 Å) and 3.9 Ni–I (2.78 Å) bonds per nm², for the two new faces together.", "With a U, the d or f electrons at a face may have several states, and no other was sought.", "The slab is bare and stoichiometric. A learned potential (PET-OMat) chose its cut and starting positions, from which r²SCAN+U+rVV10 relaxed it, with its middle held.", "The values leave out spin–orbit coupling.", "The remaining notes are on the crystal's structure and ground state.", "In our tests on five chlorides and bromides, the gap in r²SCAN with a U was up to 1.5 eV too narrow.", "With spin–orbit coupling a gap in r²SCAN+U+rVV10 is usually too narrow, so it needn't be nearer the real one than the gap without.", "r²SCAN+U+rVV10 can choose the wrong magnetic order, or give one to a crystal that really has none."], "caution": "Some of these results are doubtful; see the notes after them.", "values": {"surface_energy_J_per_m2": null, "ionisation_energy_eV": null, "electron_affinity_eV": null}, "structure": {"cell": {"a": 7.987, "c": 6.699}, "sites": [["Cs", "2c", "1/3", "2/3", 0.25], ["Ni", "2a", 0, 0, 0], ["I", "6h", 0.84, 0.68, 0.25]], "relaxed_in": "r²SCAN+U+rVV10 (U = 2.4 eV on Ni)", "starting_structure": "a measured one from the Crystallography Open Database", "slab": {"atoms": 100, "thickness_A": 24.1, "surface_cell": {"a": 10.43, "b": 15.36, "gamma": 73.7}}}, "ground_state": {"method": "r²SCAN+U+rVV10", "program": "dft", "energy_above_hull_meV_per_atom": 0, "magnetic_order": "antiferromagnetic"}, "notes_on_the_results": {"notes": ["The slab, or the cell that it's set against, may not have kept the crystal's state of spins and orbitals, since the slab has under a quarter of that cell's gap. So its figures are unreliable, and none is given as a value.", "The remaining notes are on the crystal's structure and ground state.", "The ground state's band edges weren't searched for again with spin–orbit coupling, so its gap with that may be too wide."], "on_the_method": {"known_error": "None applies, since it gives no value."}}, "run_times": {"this_property": ["The learned potential PET-OMat, first guess at the structure, which DFT may not use (20 atoms): 12 s on 4 vCPUs (AMD EPYC).", "The learned potential PET-OMat, screening and relaxations of candidate slabs, 4 runs: from 48 s (at most 96 atoms, 1 face) to 4.1 min (at most 128 atoms, 3 faces) on 16 vCPUs, summing to 9.3 min.", "r²SCAN+U+rVV10 relaxation in a fixed cell, 11 runs (spin-polarised, cell with vacuum): from 38 s (20 atoms, 9 k-points, 5 steps) to 14 min (100 atoms, 4 k-points, 14 steps) on 16 vCPUs, summing to 53 min.", "r²SCAN+U+rVV10 relaxation in a fixed cell (100 atoms, 6 k-points, spin-polarised, cell with vacuum, 13 steps): 20 min on 32 vCPUs (AMD EPYC).", "r²SCAN+U+rVV10 single point, 23 runs (spin-polarised): from 9 s (20 atoms, 24 k-points) to 9.9 min (100 atoms, 6 k-points, cell with vacuum) on 16 vCPUs, summing to 55 min.", "r²SCAN+U+rVV10 single point (20 atoms, 4 k-points, spin-polarised, cell with vacuum): 69 s on 4 vCPUs (AMD EPYC).", "r²SCAN+U+rVV10 single point with band energies, 6 runs (spin-polarised, cell with vacuum): from 2.0 min (40 atoms, 9 k-points, bands at 16 k-points) to 21 min (100 atoms, 6 k-points, bands at 14 k-points) on 16 vCPUs (AMD EPYC), summing to 70 min.", "r²SCAN+U+rVV10 single point with band energies (20 atoms, 12 k-points, bands at 1 k-point, spin-polarised): 27 s on 4 vCPUs (AMD EPYC).", "HSE06 single point with band energies (20 atoms, 12 k-points, bands at 3 k-points, spin-polarised): 54 s on 32 vCPUs (AMD EPYC).", "HSE06 single point, 5 runs (spin-polarised, cell with vacuum): from 73 s (20 atoms, 4 k-points) to 10 min (60 atoms, 2 k-points) on 16 vCPUs (AMD EPYC), summing to 26 min.", "HSE06 single point (60 atoms, 4 k-points, spin-polarised, cell with vacuum): 14 min on 32 vCPUs (AMD EPYC).", "Together these used 76 vCPU-hours.", "These runs were for 6 cuts of its faces together."]}}